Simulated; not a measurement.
{"formula": "Ca3Ga3TaSi2O14", "space_group": "P321", "property": "relaxed structure and ground state", "method": {"name": "PBE", "program": "dft", "in_general": "The crystal is relaxed with density functional theory in a plane-wave PAW code, using PBE, a GGA functional, with spin. DFT starts from a learned potential's guess (PET-MAD or PET-OMat) where that lies near the starting structure, and from the starting structure too where the guess goes far. A few collinear magnetic orders are tried wherever a moment survives, and the relaxation keeps the starting symmetry unless such an order lowers it. All this is at 0 K, for perfectly ordered crystals, without zero-point energy, spin–orbit coupling, a Hubbard U or long-range dispersion forces."}, "values": {"volume_Å3_per_atom": 12.75, "density_g_per_cm3": 4.48, "formation_energy_eV_per_atom": -2.641, "band_gap_eV": 3.94, "least_direct_gap_eV": 4.04, "magnetic_order": "none"}, "structure": {"cell": {"a": 8.21, "c": 5.023}, "sites": [["Ca", "3e", 0.4215, 0, 0], ["Ga", "3f", 0.7429, 0, 0.5], ["Ta", "1a", 0, 0, 0], ["Si", "2d", "1/3", "2/3", 0.5508], ["O", "2d", "1/3", "2/3", 0.2306], ["O", "6g", 0.0862, 0.2251, 0.2344], ["O", "6g", 0.1545, 0.6759, 0.6912]], "relaxed_in": "PBE", "starting_structure": "a measured one from the Crystallography Open Database", "before_relaxation": {"space_group": "P321", "cell": {"a": 8.108, "c": 4.985}, "sites": [["Ca", "3e", 0.4241, 0, 0], ["Ga", "3f", 0.7457, 0, 0.5], ["Ta", "1a", 0, 0, 0], ["Si", "2d", "1/3", "2/3", 0.5502], ["O", "2d", "1/3", "2/3", 0.2305], ["O", "6g", 0.0849, 0.225, 0.2367], ["O", "6g", 0.1572, 0.6806, 0.6871]]}}, "measured": ["Measured at an unlisted temperature: a = 8.108 Å and c = 4.985 Å (Zeitschrift für Kristallographie - New Crystal Structures 218, 389, 2003; COD 8100499). The relaxed volume is 3.3% larger. In the measured cell, the relaxed fractional coordinates put every atom within 0.04 Å of its measured place."], "notes_on_the_results": {"notes": ["Relaxed Ca₃Ga₃TaSi₂O₁₄: space group P321, 23 atoms in the primitive cell, 12.75 Å³ per atom, 4.48 g/cm³", "Neighbours: Ca has 8 O (4 at 2.37 to 2.39 and 4 at 2.72 to 2.91 Å). Ga has 4 O (2 at 1.86 and 2 at 1.88 Å) [GaO₄ tetrahedron, angles 102 to 127°]. Ta has 6 O at 2.00 Å [TaO₆ octahedron, angles 83 to 100°]. Si has 4 O (1 at 1.61 and 3 at 1.66 Å) [SiO₄ tetrahedron, angles 103 to 115°]. O1 has 1 Si at 1.61 Å and 3 Ca at 2.72 Å. O2 has 1 Ga at 1.86 Å, 1 Ta at 2.00 Å (Ga–O–Ta 117°) and 1 Ca at 2.37 Å. O3 has 1 Si at 1.66 Å, 1 Ga at 1.88 Å (Si–O–Ga 122°) and 2 Ca at 2.39 and 2.91 Å. The shortest Ga–Si distance is 3.11 Å, Ga–Ta 3.28 Å, Ca–Si 3.34 Å, Ca–Ta 3.46 Å, Ca–Ga 3.64 Å and Ga–Ga 3.66 Å.", "Formation energy: −2.641 eV per atom, from fcc Ca (space group Fm-3m), α-Ga (space group Cmce), bcc Ta (space group Im-3m), Si (space group Fd-3m) and O₂ molecules.", "Magnetism: no moments survive from a start with parallel spins.", "Band gap (PBE): 3.94 eV, indirect, from a point near k = (0, 0, 0.33) to Γ. The least direct gap is 4.04 eV, at Γ. Here k is in the reciprocal axes of the conventional cell."]}, "run_times": {"this_calculation": ["The learned potential PET-MAD, first guess at the structure, which DFT may not use (23 atoms): 10 s on 4 vCPUs (AMD EPYC).", "PBE single point, 2 runs (23 atoms): 25 s (180 k-points) and 46 s (36 k-points, spin-polarised) on 4 vCPUs (Intel Xeon).", "PBE relaxation (23 atoms, 36 k-points, 7 steps): 2.0 min on 4 vCPUs (AMD EPYC).", "PBE single point with band energies (23 atoms, 36 k-points, bands at 58 k-points): 20 s on 16 vCPUs (Intel Xeon).", "PBE single point with band energies (23 atoms, 36 k-points, bands at 21 k-points): 23 s on 4 vCPUs (Intel Xeon).", "Together these used 20 vCPU-minutes."]}}